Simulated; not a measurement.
{"formula": "Ag6Au2Zn", "space_group": "C2/m", "property": "orbital make-up of the electronic states", "method": {"name": "r²SCAN, with Löwdin's projections of the states", "program": "our DFT code", "known_error": "In our tests on 61 crystals, our DFT code and VASP agreed within 0.05 eV on a centre and 1 point on a share nine times in ten, but another choice of orbitals often changes a share by 10 to 60% of itself, and typically moves a centre by 0.1 eV, or by 0.3 for an early metal's d and 0.7 for a metal's p."}, "notes": ["Our DFT code projects the states on free atoms' orbitals, made orthogonal by Löwdin's method, and our own script averages over energy, so counts and shares are approximate.", "A shell's centre is the mean energy of the middle 80% of its filled states, over all its element's atoms, and its marks are the means around their 10% and 90% points. Its count includes its share of the bonds, so a formally empty shell has one too.", "In our tests against measurement (in arXiv:1505.05245 and arXiv:2007.11150), r²SCAN put the d states of Zn and Cd 1.6 to 3.2 eV too high.", "Energies are from the Fermi level, and states are counted down to −12 eV, or −17 for Zn 3d. A shell may have gaps between its marks, so its centre is a mean and needn't be a level. Weight in a distant band can pull a mark far out, and the centre too.", "Densities of states are of both spins, and are converged to about 5%, except beside narrow peaks and in dips. Those at the Fermi level are averaged over about 0.1 eV, so beside a steep edge they take in its tail.", "These states are calculated without spin–orbit coupling, which would split Au 5d."], "caution": "Some of these results are doubtful; see the notes after them.", "structure": {"cell": {"a": 7.419, "b": 14.349, "c": 2.948, "beta": 100.66}, "sites": [["Ag", "4i", 0.3286, 0, 0.1708], ["Ag", "8j", 0.1628, 0.3309, 0.3196], ["Au", "4g", 0, 0.1521, 0], ["Zn", "2c", 0, 0, 0.5]], "relaxed_in": "r²SCAN", "starting_structure": "a calculated one from the Alexandria database"}, "values": {"filled_shells": {"Ag 4d": {"electrons_per_atom": 9.9, "centre_eV": -4.74, "lower_mark_eV": -6.2, "upper_mark_eV": -3.3}, "Au 5d": {"electrons_per_atom": 9.8, "centre_eV": -4.59, "lower_mark_eV": -6.3, "upper_mark_eV": -3.1}, "Zn 3d": {"electrons_per_atom": 10.0, "centre_eV": -7.78, "lower_mark_eV": -8.0, "upper_mark_eV": -6.8}}, "states_at_the_fermi_level_per_eV_per_atom": 0.25, "mean_states_per_eV_per_atom_in_ranges_from_the_fermi_level": {"−1.5 to 0 eV": 0.25, "−0.3 to 0 eV": 0.27, "0 to 0.3 eV": 0.27, "0 to 1.5 eV": 0.24}, "shares_at_the_fermi_level_percent": {"Ag 4d": 9, "Au 5d": 6, "the rest": 84}, "states_at_the_fermi_level_per_eV_per_atom_of_its_element": {"Ag 4d": 0.036, "Au 5d": 0.069, "Zn 3d": 0.005}}, "ground_state": {"method": "r²SCAN", "program": "our DFT code", "energy_above_hull_meV_per_atom": 45, "magnetic_order": "none"}, "notes_on_the_results": {"notes": ["Within 1.5 eV of the Fermi level the density of states, per eV and atom and averaged over about 0.1 eV, is highest (0.29) at −0.70 eV. Within 1.5 eV of the Fermi level it is lowest (0.21) at −1.25 eV.", "The rest of the states lies in shells that aren't named, such as most elements' outer s, or in no orbital, as between the atoms. At the Fermi level it is so large that the named shells are a poor description. Most metals' empty p shells aren't projected on, so their neighbours' counts and shares take in part of that weight."]}, "run_times": {"this_property": ["Our DFT code, r²SCAN single point with density of states (9 atoms, 432 k-points, 2,300-point k-mesh for the density of states): 47 s on 16 vCPUs (AMD EPYC)."]}}